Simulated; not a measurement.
{"formula": "LiCl2", "space_group": "P-1", "property": "effective masses", "method": {"name": "r²SCAN+rVV10 without spin–orbit coupling or phonons, as the bare bands' conductivity masses, averaged over each edge's carriers at 300 K", "program": "The DFT code and BoltzTraP2 26.3.1", "known_error": "In our tests against HSE06 with spin–orbit coupling, r²SCAN's mean masses were 8% off for the electrons of 12 semiconductors and 13% off for the holes of nine, which were mostly too light."}, "notes": ["A carrier's mass is the harmonic mean over directions.", "The distance to the next band is the least at one k-point, among the states within 0.1 eV of the edge.", "Values are capped at 50 mₑ. A heavier mass is only rough, and the interpolation's noise can make it far too light.", "Coordinates of k are in the reciprocal axes of the conventional cell.", "The remaining notes are on the crystal's structure and ground state.", "The gap of a halide in r²SCAN+rVV10 is typically 25 to 35% too narrow, by our tests."], "caution": "The crystal's structure or ground state is in some doubt; see the notes after the results.", "structure": {"cell": {"a": 3.835, "b": 4.847, "c": 7.049, "alpha": 105.27, "beta": 80.59, "gamma": 92.24}, "sites": [["Li", "2i", 0.2655, 0.2206, 0.4231], ["Cl", "2i", 0.0662, 0.1959, 0.0829], ["Cl", "2i", 0.2931, 0.7031, 0.3641]], "relaxed_in": "r²SCAN+rVV10", "starting_structure": "a calculated one from the Alexandria database"}, "values": {"electron_mass_mₑ": 2.0, "electron_masses_by_direction_mₑ": {"at 24° from [111]": 0.68, "at 24° from the normal to the bc plane": 23, "at 12° from [01−1]": "over 50"}, "electron_density_of_states_mass_mₑ": 11, "effective_density_of_conduction_states_at_300_K_per_cm3": 9.2e+20, "conduction_bottom_at": "zone-boundary point k = (0.5, 0.5, 0)", "distance_to_the_next_conduction_band_eV": 3.96, "hole_mass_mₑ": 2.1, "hole_masses_by_direction_mₑ": {"at 6° from the normal to the ac plane": 0.87, "at 2° from [101]": 4.6, "at 28° from the normal to the bc plane": 23}, "hole_density_of_states_mass_mₑ": 6.9, "effective_density_of_valence_states_at_300_K_per_cm3": 4.5e+20, "valence_top_at": "zone-boundary point k = (0.5, 0.5, 0)", "distance_to_the_next_valence_band_eV": 0.04}, "ground_state": {"method": "r²SCAN+rVV10", "program": "dft", "energy_above_hull_meV_per_atom": 48, "magnetic_order": "none"}, "notes_on_the_results": {"notes": ["Electrons, whose edge lies at the zone-boundary point k = (0.5, 0.5, 0): 0.68 mₑ at 24° from [111], 23.0 at 24° from the normal to the bc plane and 110 at 12° from [01−1], with a harmonic mean of 1.96. Their density-of-states mass, with all bands and valleys, is 11.1 mₑ. At the edge's own wavevector, the next band lies 4.94 eV higher. Among the states within 0.1 eV of the edge, that vertical distance falls to about 3.96 eV.", "The remaining notes are on the crystal's structure and ground state.", "The crystal's relaxation moved far from the starting structure."]}, "run_times": {"this_property": ["r²SCAN+rVV10 single point with band energies, 5 runs (6 atoms, 72 k-points): from 3 s (bands at 211 k-points) to 6 s (bands at 320 k-points) on 16 vCPUs, summing to 19 s.", "r²SCAN+rVV10 single point with band energies (6 atoms, 72 k-points, bands at 1 k-point): 4 s on 4 vCPUs (AMD EPYC).", "BoltzTraP2, band interpolation and Boltzmann transport (6 atoms, 5 bands, 738 irreducible k-points): 15 s on 4 vCPUs (Intel Xeon).", "Together these used 6.3 vCPU-minutes."]}}